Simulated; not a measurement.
{"property": "core-level binding energies and their shifts (XPS)", "surface": "bare RuAl(110)", "species": "Br (bromine atom), adsorbed whole. It is bonded to 2 Ru of the surface.", "structure_from": "r²SCAN+rVV10 in our DFT code relaxed it, after a search with a learned potential. It's the lowest structure found in which the adsorbate stays whole, and its reactions, which may lead lower, weren't searched for. In that functional it lies at -3.54 eV from the clean slab and the free adsorbate.", "series": ["Core levels after adsorption of single atoms on bare RuAl(110), changing the element", "Core levels after adsorption of Br on bare silicides and aluminides, changing the compound"], "slab": "The slab was cut from the bulk crystal, with 4 atomic layers. The lowest 2 are held at the bulk's places. Here its cell has 32 Ru, 32 Al and Br in all, on 1.00 nm², which makes 1.00 of the added species per nm².", "definition": "A binding energy is the energy that takes one electron out of that atom's core shell, with the other electrons relaxed and the nuclei held, as in the main line of an X-ray photoelectron spectrum (XPS). It counts from the Fermi level. For a shift from a gas, the clean face's work function is added. A shift is this line less the other, so that a positive one is a higher binding energy. Its initial-state part is the change in the depth of the shell's Kohn–Sham level without a hole, and its final-state part is the rest, which is negative where the hole is better screened. Satellites, multiplets and vibrations are left out.", "method": "Plane-wave PAW DFT in VASP 6.6.1, in r²SCAN, RPBE and PBEsol, all on that one structure, with a cutoff of 450 eV, real-space projectors, Gaussian smearing of 0.15 eV, a Γ-centred 3×3 mesh, and the Coulomb kernel cut off across the vacuum. The PAW files are Ru, Al_GW and Br_GW. Each energy is the difference of two self-consistent total energies, with and without the hole (ΔSCF). The hole is spherical and has no spin, and the rest of the core is frozen. The runs have no spin. The electron goes to the Fermi level. Our own classical correction, for a charge and its mirror image with the calculated dipole, takes out the repulsion of the hole's periodic images. Charges are Bader's, from critic2, and count the hole's own. They're only a rough guide to a shift, since a hole makes its atom's basin swell, and the border between two atoms of one element moves easily. So a species' gain of Bader electrons overstates what the hole draws from the slab, most of all where its atom is bonded to the surface. A bond here is a distance within about 0.4 Å of the sum of two covalent radii.", "scale": "The calculation gives only differences, so each functional is made to match one measured line of each element, which no shift depends on: Br 3d5/2 at 77.36 eV in HBr gas (as given by Beach, 1985); Ru 3d5/2 at 280 eV from the Fermi level in ruthenium (as given by the X-Ray Data Booklet); Al 2p3/2 at 72.7 eV from the Fermi level in aluminium (as given by Preobrajenski et al., 2021).", "known_errors": "Our lab check was on faces of metals, clean and with atoms or small molecules. r²SCAN missed 19 measured shifts of the substrate's own top atoms by 0.07 eV on average, or 20% of their mean size (RPBE by 0.06 eV and PBEsol by 0.06 eV), and by 0.1 at most, and had the right sign in 15 of the 15 of 0.2 eV or more. It missed 34 binding energies by 0.20 eV on average, or 0.05% (RPBE by 0.26 eV and PBEsol by 0.27 eV), and by 0.7 at most. In a change of those from one species or surface to another it missed by 0.29 eV, or 23% of the changes' mean size. That met our own marks. It had no case like this one, with such a species on this sort of substrate, so these values' errors may be larger. The scale of Ru and Al is set in a metallic crystal, and carries over to other materials less well. On such scales r²SCAN's binding energies of gases were off from measurements by -0.1 to +0.1 eV for Sn, -1.2 to -0.3 eV for Ti, -1.1 to -0.3 eV for Cr, +0.3 to +0.4 eV for Fe and +0.2 to +0.9 eV for Co (at most 0.3%), and no other element was tested. A distance between such a line and another element's has that error too, and shifts between like compounds should be surer. On the molecules by which we chose the PAW files, r²SCAN's shifts differed on average from those of all-electron PySCF, whose whole core relaxes, by 0.08 eV for Br (3%; 4 molecules; 0.01 eV in the final-state part alone), 0.34 eV for Ru (5%; 3 molecules; 0.07 eV in the final-state part alone) and 0.15 eV for Al (6%; 6 molecules; 0.09 eV in the final-state part alone). In tests on Al, Cu or Ru, a line moved by 0.02 eV on average and 0.07 at most with the holes twice as far apart, at the same coverage (6 holes, in PBEsol); by 0.01 eV on average and 0.02 at most with a finer k-mesh (6 holes, in PBEsol); by 0.04 eV on average and 0.14 at most with a cutoff of 600 eV and exact projectors (6 holes, in r²SCAN). At the top of a tall species the holes' distance moved one by 0.11 eV. No thicker slab of a metal was tested. No shift of a surface species from a free molecule was checked against measurements, and such a one also has the error of the face's vacuum level. The lines are for this coverage, and include the field of the species in the other cells. In three PBEsol tests outside metals, a quarter of the coverage moved a line by 0.14 to 0.37 eV, or 14 to 27% of the species' change to the vacuum level. A line also depends on its structure: bonds 0.02 Å shorter moved one molecule's Hf 4f by 0.22 eV.", "substrate": {"about": "Its own lines are of a hole in a supercell of 128 atoms of the bulk crystal, at the slab's calculated lattice. The scales' crystals have lattices of their own, so even a pure metal's line can differ a little from the one that sets its scale.", "binding_energy_eV": {"Ru 3d5/2": {"r²SCAN": 278.67, "RPBE": 278.71, "PBEsol": 278.68}, "Al 2p3/2": {"r²SCAN": 71.62, "RPBE": 71.71, "PBEsol": 71.67}}, "clean_face's_work_function_eV": {"r²SCAN": 4.75, "RPBE": 4.58, "PBEsol": 4.8}, "work_function_with_the_species_in_r²SCAN_eV": 4.83}, "lines": [{"line": "Br 3d5/2", "atom": "Br1", "which_is": "Br, bonded to 2 Ru of the surface", "atoms_like_it_with_itself": 1, "bond_lengths_ang": {"surface Ru": [2.55, 2.55]}, "height_over_the_clean_face's_outermost_heavy_atom_ang": 2.2, "binding_energy_eV": {"r²SCAN": 68.87, "RPBE": 68.97, "PBEsol": 68.98}, "shifts": [{"from": "free HBr's Br bonded to H", "eV": {"r²SCAN": -3.74, "RPBE": -3.81, "PBEsol": -3.58}, "initial-state_part_in_r²SCAN_eV": 0.33, "final-state_part_in_r²SCAN_eV": -4.07}], "in_r²SCAN": {"bader_charge_without_and_with_the_hole_e": [-0.42, 0.0], "species'_gain_of_bader_electrons_with_the_hole": 0.58, "correction_for_the_hole's_images_already_included_eV": -0.01}}, {"line": "Ru 3d5/2", "atom": "Ru2", "which_is": "surface Ru bonded to 6 Al and 4 Ru, and to Br of the species", "atoms_like_it_with_itself": 2, "bond_lengths_ang": {"Al": [2.57, 2.58, 2.61, 2.61, 2.62, 2.66], "Ru": [2.95, 2.98, 3.04, 3.05], "species Br": [2.55]}, "height_over_the_clean_face's_outermost_heavy_atom_ang": 0.1, "binding_energy_eV": {"r²SCAN": 278.74, "RPBE": 278.76, "PBEsol": 278.75}, "shifts": [{"from": "the substrate's own line", "eV": {"r²SCAN": 0.07, "RPBE": 0.05, "PBEsol": 0.07}, "initial-state_part_in_r²SCAN_eV": 0.21, "final-state_part_in_r²SCAN_eV": -0.14}], "in_r²SCAN": {"bader_charge_without_and_with_the_hole_e": [-1.53, -1.4], "correction_for_the_hole's_images_already_included_eV": 0.0}}], "agreement_of_the_functionals": {"shifts_whose_sign_they_agree_on": 1, "shifts_whose_sign_they_disagree_on": 0, "other_shifts_within_0.1_eV_of_zero_in_one_or_more": 1, "their_mean_span": "0.12 eV, or 6% of the shifts' mean size"}, "clean_face's_top_atoms'_binding_energies_in_r²SCAN_eV": ["Ru bonded to 6 Al and 4 Ru, 0.0 Å deep: 278.53", "Ru bonded to 8 Al and 6 Ru, 2.1 Å deep: 278.81"], "structure": {"about": "In Å, with z along the outward normal. The atoms with lines are numbered, and the rest of the species and the slab's nearest atoms follow.", "cell_ang": [[11.907, 0.0, 0.0], [-5.954, 8.42, 0.0], [0.0, 0.0, 19.0]], "atoms": ["Br1 0.00 0.00 0.00", "Ru2 1.49 -0.02 -2.07", "Ru -1.49 0.00 -2.07", "Al 2.97 -2.12 -2.18", "Al 2.96 2.10 -2.18", "Al 0.00 -0.01 -4.22", "Al 0.00 -2.15 -2.23", "Al 0.00 2.13 -2.23", "Al 2.97 -0.01 -4.28", "Ru 4.44 -0.01 -2.19", "Ru 1.49 -2.11 -4.28", "Ru 1.49 2.09 -4.28"]}, "run_times": ["the ground state of a slab in VASP, in PBEsol and then RPBE and then r²SCAN (65 atoms): 1,007 s on 16 vCPUs (AMD EPYC).", "a core hole of a slab in VASP, in PBEsol and then RPBE and then r²SCAN, 2 runs (65 atoms): 589 to 839 s each on 16 vCPUs (AMD EPYC, Intel Xeon)."]}